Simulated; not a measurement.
{"formula": "Sc3InS6", "space_group": "R3", "property": "point defect", "of": {"defect": "Sc on In's site"}, "method": {"name": "HSE06 supercell at one k-point, with the atoms held where r²SCAN left them after a search in PBEsol, and corrected for its size", "program": "VASP 6.6.1, with our DFT code for the band gap and the permittivities, and pydefect 0.10.1 for the correction"}, "notes": ["Charges from +2 to −2 were calculated, in a supercell of 50 atoms whose images lie 9.5 Å apart. There, at one mean-value k-point, away from Γ, VASP relaxed 17 defect structures with PBEsol, and then, with r²SCAN, the best at each charge that the defect held. A relaxation stops, often at its first step in the second functional, once it is predicted to gain under 4 meV more in the first or 8 meV in the second, and that gain is counted. One that runs out of steps may have up to 50 meV left. The size correction (after Kumagai and Oba) uses a static permittivity of 20 to 23 by axis.", "Where Sc has a partly filled d or f shell, its levels are less sure, since its structures and spins come from semilocal functionals, and a hybrid too can misplace such a shell.", "An electron that might trap itself beside it wasn't sought. This Sc has no valence electron left to give once the defect's charge is 0, so at +2 the further holes are on the host's atoms. Only the nearest neighbours are listed, so longer bonds may be left out.", "The remaining notes are on the crystal's structure and ground state.", "The gap in r²SCAN is typically 20 to 30% too narrow, by our tests."], "caution": "Some of these results are doubtful; see the notes after them.", "values": {"host_band_gap_eV": 2.4, "stable_charges": null, "transition_levels": [{"charges": "+2/0", "above_valence_band_eV": null, "below_conduction_band_eV": null}]}, "structure": {"cell": {"a": 6.495, "c": 17.626}, "sites": [["Sc", "3a", 0, 0, 0], ["Sc", "3a", 0, 0, 0.1958], ["Sc", "3a", 0, 0, 0.5049], ["In", "3a", 0, 0, 0.7017], ["S", "9b", 0.0015, 0.69, 0.5972], ["S", "9b", 0.0107, 0.3102, 0.0975]], "relaxed_in": "r²SCAN", "starting_structure": "a calculated one from the Alexandria database"}, "ground_state": {"method": "r²SCAN", "program": "our DFT code", "energy_above_hull_meV_per_atom": 45, "magnetic_order": "none"}, "notes_on_the_results": {"notes": ["VASP then ran HSE06 on two of the defect's structures and on the perfect cell, with the atoms held. Those are the states that were stable in r²SCAN or might become so, with any other spin that lay lowest in PBEsol but that neither of the two could hold, and the hybrid hasn't tested any other charge. The valence-band top is the perfect cell's highest level, moved by r²SCAN's step from its k-point to the true top, and the gap of 2.4 eV is HSE06's by our DFT code.", "As the Fermi level rises through the gap, the defect's charge seems to go from +2 to 0. (+2/0) isn't settled: at a charge of +1, its electron might trap itself in so polar a crystal, and no distortion that would trap it was calculated. Whatever that state's energy, the charges +2 and 0 cross 0.20 eV above the valence-band top and 2.20 eV below the conduction-band bottom. The charge of 0 may not be stable at all, since the state at a charge of +1 may lie lower. No negative state was found to be stable in the gap.", "Counting from the valence-band top, the study from r²SCAN's energies, in the same gap, has (+2/0) unsettled at 0.10 eV.", "At a charge of 0, it has 6 S at 2.57 to 2.65 Å, where In had 6 S at 2.56 to 2.73 Å. At a charge of +2, it has 6 S at 2.45 to 2.71 Å, where In had 6 S at 2.56 to 2.73 Å, and lies 0.4 Å off the site, and one S atom has moved 1.0 Å off its site, and two S have formed a bond of 2.10 Å.", "HSE06 often makes so wide a gap too narrow, by a few tenths of an eV or, in the widest, by over 2 eV, so levels may lie further from one edge or both than is given, and one just inside the true gap may be missed."], "on_the_method": {"known_error": "This sort of defect wasn't checked systematically, but donors' levels deeper than 0.1 eV were 0.3 eV from measured ones on average, and anion vacancies' 0.5 eV."}}, "run_times": {"this_property": ["Our DFT code, r²SCAN single point (10 atoms, 50 k-points): 7 s on 4 vCPUs (Intel Xeon 6975P-C).", "Our DFT code, HSE06 single point with band energies (10 atoms, 50 k-points, bands at 2 k-points): 57 s on 16 vCPUs (AMD EPYC).", "Our DFT code, r²SCAN single point with band energies (10 atoms, 98 k-points, bands at 4 k-points): 12 s on 4 vCPUs (Intel Xeon Platinum 8259CL).", "Our DFT code, r²SCAN DFPT Γ-point phonons, permittivity and Born charges with their ground state (10 atoms, 81 k-points, further k-points of its own for the field's response): 5 s on one H100 GPU.", "pydefect, finite-size charge corrections, 19 runs: 2 to 3 s each on 4 vCPUs (AMD EPYC), summing to 43 s.", "Its runs, timed or not, include those on the perfect crystal, and the semilocal search for the defect's structures."]}}